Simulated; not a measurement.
{"subject": "Diffusion of W in place of Si, with one Si vacancy, along the (211) twin boundary of MoSi2 (C11b)", "series": ["Vacancies, alone or with a guest, diffusing along the (211) twin boundary of MoSi2 (C11b), in which the moving element changes", "Diffusion of W in place of Si, with one Si vacancy, along grain boundaries of MoSi2 (C11b), in which the boundary changes"], "method": "Plane-wave PAW r²SCAN, at a cutoff of 450 eV, with no spin–orbit coupling, zero-point energy, tunnelling or entropy. The periodic cell has 162 sites and one defect, 8.4 Å from its images. Its size is fixed, as are the atoms at its second boundary, 12.9 Å away. The perfect crystal's cell has 81 sites, and meshes that are about as dense. The perfect crystal's lowest form was also relaxed in r²SCAN in a cell of 432 sites. That changes its lowest energy by -0.19 eV in r²SCAN, -0.15 eV in PBEsol and -0.16 eV in RPBE, and the segregation energies count from there. The perfect crystal's barriers are still the smaller cell's. A learned potential proposed the defect's forms and the hops between them, some of several atoms at once, within about 4.5 Å of the boundary. An optimiser of ours then relaxed on r²SCAN's forces the forms that might be lowest, and the forms and saddles of the lowest routes, aiming at 0.03 eV/Å, on 4 k-points and with a Gaussian smearing of 0.25 eV. Those runs had no spin. It passed by those of the host's hops that the potential, corrected by the case's DFT results, put about 0.3 eV or more under their route's top. Hops in which atoms pass from site to site in a ring round the cell, or that take an antisite about half its width from the rest of the defect, were left out. Each relaxed hop was traced from end to end, in steps that move no atom by more than about 1 Å, so a short one may have no points but its ends and its top. No frequencies were calculated. Each energy is a single point on 27 k-points, with a search for lower electronic states, extrapolated from a smearing of 0.15 eV. There the program solves a few k-points and interpolates to the rest, and the search's trials take a coarser mesh. The other methods are such single points on r²SCAN's deciding structures, on 27 k-points, scaled to their own volume of MoSi2: PBEsol (330 eV, lengths × 0.9978) and RPBE (330 eV, lengths × 1.0101). Lengths, charges and moments are r²SCAN's. A route is a chain of hops that carries W on without end, at least partly along the named direction, and its migration barrier is its highest point over that defect's lowest form. A guest and its vacancy or extra atom travel together, within about half the cell's width, so routes on which they part are left out. Of the host's atoms only Si was sent from site to site, so forms and routes with antisites weren't sought, though any that turned up count. They could raise or lower the barrier. Each migration barrier counts from the lowest state in its own cell, so where the boundary binds the mover it can have a higher one than the crystal and still carry more.", "known_errors": "In random cases without a gap, a second search, twice as hard and on another potential, changed the easiest direction's value by 0.03 eV on average (2% of the mean value), and by over 0.1 eV in 4 of 32, and the other direction's by 0.02 eV on average (1% of the mean value), and by over 0.1 eV in 3 of 32. In tests, mostly of metals' grain boundaries, a new search in a cell of about twice the area changed the easiest direction's value by 0.15 eV on average (8% of the mean value), and by over 0.1 eV in 7 of 12, and the other direction's by 0.13 eV on average (6% of the mean value), and by over 0.1 eV in 3 of 11. One ordered boundary or interface at 0 K isn't a real one, which is more disordered and has many routes. In MoSi2 and WSi2 a defect's energy can converge slowly with the cell's size. So a weak binding's sign may differ at a lower coverage. ", "lab_check": "Too few measurements could be compared to pass or fail our migration barriers in conducting compounds. The mean error of r²SCAN was 1.56 eV for 3 loosely measured activation energies of guests in films of TiN (205% of their size, with all of ours too high). Such measurements disagree widely, and a film may have open gaps between its grains.", "clean_boundary": {"method": "r²SCAN", "crystal": "C11b", "disorientation_deg": 42.11, "energy_J_m2": 1.551, "excess_volume_A": 0.22, "work_of_separation_J_m2": 3.24, "roomiest_hole_radius_A": 2.23, "roomiest_hole_radius_in_the_bulk_A": 1.73, "repeat_in_coincidence_cells": 1, "found_by": "A search of 886 trials on interatomic potentials, ranked by the learned PET-MAD, varied the grains' slide, the boundary's number of atoms and its repeat, at the crystal's composition. r²SCAN relaxed the lowest candidates, and this is the lowest of those that ended soundly, or the simplest that ties with it."}, "doubts": ["Some of these results are doubtful; see the notes after them."], "in_the_perfect_crystal": [{"defect": "W in place of Si, with one Si vacancy", "searched": {"PET-MAD": {"starts": 42, "forms": 11, "paths": 16}, "r²SCAN": {"forms": 2, "paths": 2}}, "forms": [{"form": "A", "W": {"neighbours_A": {"Mo": [2.49, 2.54, 2.78, 2.78, 3.22], "Si": [2.61, 2.61, 2.74, 2.74, 2.86, 3.01]}, "next_atom_beyond_those_A": 3.66, "Voronoi_volume_A3": 16.1, "from_the_nearest_Si_site_A": 0.65, "Bader_charge_e": 0.42}, "emptiest_Si_site_before_it_was_emptied": {"neighbours_A": {"Si": [2.58, 2.63, 2.63, 2.63, 2.63, 3.2, 3.2, 3.2, 3.2], "Mo": [2.6, 2.6, 2.6, 2.6, 2.62]}, "next_atom_beyond_those_A": 4.11, "Voronoi_volume_A3": 13.4}, "nearest_atom_to_that_site_now_A": 1.99, "W_to_that_A": 1.99, "over_the_lowest_form_eV": {"r²SCAN": 0.0}}, {"form": "B", "W": {"neighbours_A": {"Mo": [2.58, 2.58, 2.61, 2.68, 2.68], "Si": [2.62, 2.62, 2.65, 2.72, 2.72]}, "next_atom_beyond_those_A": 3.19, "Voronoi_volume_A3": 14.0, "from_the_nearest_Si_site_A": 0.11, "Bader_charge_e": 0.31}, "emptiest_Si_site_before_it_was_emptied": {"neighbours_A": {"Si": [2.58, 2.63, 2.63, 2.63, 2.63, 3.2, 3.2, 3.2, 3.2], "Mo": [2.6, 2.6, 2.6, 2.6, 2.62]}, "next_atom_beyond_those_A": 4.11, "Voronoi_volume_A3": 13.4}, "nearest_atom_to_that_site_now_A": 2.48, "W_to_that_A": 3.1, "over_the_lowest_form_eV": {"r²SCAN": 0.83}}], "main_hops": [{"hop": 1, "between_forms": ["A", "A"], "atoms_that_move_A": [["W", 1.35]], "W_at_the_top": {"neighbours_A": {"Mo": [2.47, 2.47], "Si": [2.61, 2.61, 2.61, 2.61]}, "next_atom_beyond_those_A": 3.17, "Voronoi_volume_A3": 16.7, "Bader_charge_e": 0.44}, "top_over_its_two_ends_eV": {"r²SCAN": [0.62, 0.62]}, "top_over_the_lowest_form_eV": {"r²SCAN": 0.62}}, {"hop": 2, "between_forms": ["A", "B"], "atoms_that_move_A": [["Si", 2.4]], "Si_at_the_top": {"neighbours_A": {"Mo": [2.37, 2.47, 2.72], "Si": [2.39, 2.47, 2.94], "W": [2.65]}, "next_atom_beyond_those_A": 3.11, "Voronoi_volume_A3": 16.2, "Bader_charge_e": -0.04}, "top_over_its_two_ends_eV": {"r²SCAN": [1.11, 0.29]}, "top_over_the_lowest_form_eV": {"r²SCAN": 1.11}}], "lowest_route_in_any_direction": {"hops_in_a_repeat": 10, "repeat_A": 4.53, "highest_hop": 2, "migration_barrier_eV": {"r²SCAN": 1.11, "PBEsol": 1.12, "RPBE": 1.04}}}], "at_the_boundary": [{"defect": "W in place of Si, with one Si vacancy", "searched": {"PET-MAD": {"starts": 169, "forms": 165, "paths": 237}, "r²SCAN": {"forms": 25, "paths": 17, "further_tops_looked_at": 9}}, "forms": [{"form": "A", "W": {"height_A": 0.01, "neighbours_A": {"Si": [2.59, 2.59, 2.76, 2.77, 2.83], "Mo": [2.81, 2.83, 2.85, 2.91, 2.93]}, "next_atom_beyond_those_A": 3.51, "Voronoi_volume_A3": 17.4, "from_the_nearest_Si_site_A": 1.3, "Bader_charge_e": 0.41}, "emptiest_Si_site_before_it_was_emptied": {"height_A": 1.23, "neighbours_A": {"Si": [2.45, 2.5, 2.61, 2.68, 2.73], "Mo": [2.47, 2.61, 2.61, 2.67]}, "next_atom_beyond_those_A": 3.04, "Voronoi_volume_A3": 13.9}, "nearest_atom_to_that_site_now_A": 1.31, "W_to_that_A": 1.31, "over_the_lowest_form_eV": {"r²SCAN": 0.0}}, {"form": "B", "W": {"height_A": 0.01, "neighbours_A": {"Mo": [2.63, 2.66, 2.66, 2.76, 3.15, 3.16], "Si": [2.63, 2.69, 2.72, 2.72, 2.73, 3.14, 3.14]}, "next_atom_beyond_those_A": 3.67, "Voronoi_volume_A3": 15.3, "from_the_nearest_Si_site_A": 0.06, "Bader_charge_e": 0.39}, "emptiest_Si_site_before_it_was_emptied": {"height_A": 1.23, "neighbours_A": {"Si": [2.45, 2.5, 2.61, 2.68, 2.73], "Mo": [2.47, 2.61, 2.61, 2.67]}, "next_atom_beyond_those_A": 3.04, "Voronoi_volume_A3": 13.9}, "nearest_atom_to_that_site_now_A": 2.32, "W_to_that_A": 5.68, "over_the_lowest_form_eV": {"r²SCAN": 0.07}}, {"form": "C", "W": {"height_A": 0.08, "neighbours_A": {"Mo": [2.61, 2.64, 2.7, 2.78, 3.09, 3.25], "Si": [2.63, 2.64, 2.69, 2.73, 3.01, 3.2]}, "next_atom_beyond_those_A": 3.46, "Voronoi_volume_A3": 16.0, "from_the_nearest_Si_site_A": 0.08, "Bader_charge_e": 0.38}, "emptiest_Si_site_before_it_was_emptied": {"height_A": 1.23, "neighbours_A": {"Si": [2.45, 2.5, 2.61, 2.68, 2.73], "Mo": [2.47, 2.61, 2.61, 2.67]}, "next_atom_beyond_those_A": 3.04, "Voronoi_volume_A3": 13.9}, "nearest_atom_to_that_site_now_A": 2.29, "W_to_that_A": 2.67, "over_the_lowest_form_eV": {"r²SCAN": 0.11}}, {"form": "D", "W": {"height_A": 0.01, "neighbours_A": {"Mo": [2.59, 2.65, 2.69, 2.76, 3.15, 3.18], "Si": [2.62, 2.69, 2.7, 2.71, 2.85, 3.13, 3.15]}, "next_atom_beyond_those_A": 3.65, "Voronoi_volume_A3": 15.4, "from_the_nearest_Si_site_A": 0.05, "Bader_charge_e": 0.41}, "emptiest_Si_site_before_it_was_emptied": {"height_A": 1.99, "neighbours_A": {"Si": [2.41, 2.57, 2.61, 2.62, 2.65], "Mo": [2.58, 2.59, 2.6, 2.64, 2.65]}, "next_atom_beyond_those_A": 3.22, "Voronoi_volume_A3": 13.3}, "nearest_atom_to_that_site_now_A": 1.94, "W_to_that_A": 4.49, "over_the_lowest_form_eV": {"r²SCAN": 0.5}}, {"form": "E", "W": {"height_A": 0.59, "neighbours_A": {"Mo": [2.42, 2.49, 2.87], "Si": [2.61, 2.65, 2.65, 2.97, 3.04]}, "next_atom_beyond_those_A": 3.25, "Voronoi_volume_A3": 17.0, "from_the_nearest_Si_site_A": 0.99, "Bader_charge_e": 0.3}, "emptiest_Si_site_before_it_was_emptied": {"height_A": 1.99, "neighbours_A": {"Si": [2.41, 2.57, 2.61, 2.62, 2.65], "Mo": [2.58, 2.59, 2.6, 2.64, 2.65]}, "next_atom_beyond_those_A": 3.22, "Voronoi_volume_A3": 13.3}, "nearest_atom_to_that_site_now_A": 1.55, "W_to_that_A": 1.55, "over_the_lowest_form_eV": {"r²SCAN": 1.92}}, {"form": "F", "W": {"height_A": 1.62, "neighbours_A": {"Si": [2.48, 2.51, 2.56, 2.58, 2.61, 2.61, 2.65], "Mo": [2.56]}, "next_atom_beyond_those_A": 3.14, "Voronoi_volume_A3": 15.4, "from_the_nearest_Si_site_A": 2.48, "Bader_charge_e": 0.06}, "antisites": ["Mo on Si, 4.5 Å from the empty site", "W on Mo, 2.6 Å from the empty site"], "element_of_the_empty_site": "Si", "emptiest_Si_site_before_it_was_emptied": {"height_A": 1.99, "neighbours_A": {"Si": [2.41, 2.57, 2.61, 2.62, 2.65], "Mo": [2.58, 2.59, 2.6, 2.64, 2.65]}, "next_atom_beyond_those_A": 3.22, "Voronoi_volume_A3": 13.3}, "nearest_atom_to_that_site_now_A": 0.17, "W_to_that_A": 2.51, "host_atoms_well_off_their_sites": 1, "over_the_lowest_form_eV": {"r²SCAN": 2.56}}, {"form": "G", "W": {"height_A": 0.03, "neighbours_A": {"Si": [2.37, 2.58, 2.59, 2.61, 2.64], "Mo": [2.46, 2.48, 2.78, 2.82]}, "next_atom_beyond_those_A": 3.48, "Voronoi_volume_A3": 14.0, "from_the_nearest_Si_site_A": 0.46, "Bader_charge_e": 0.05}, "emptiest_Si_site_before_it_was_emptied": {"height_A": 2.45, "neighbours_A": {"Si": [2.57, 2.59, 2.65, 2.66, 2.77, 3.07, 3.18, 3.2, 3.22], "Mo": [2.58, 2.61, 2.62, 2.62, 2.74]}, "next_atom_beyond_those_A": 4.1, "Voronoi_volume_A3": 13.9}, "nearest_atom_to_that_site_now_A": 2.45, "W_to_that_A": 4.3, "over_the_lowest_form_eV": {"r²SCAN": 2.61}}], "main_hops": [{"hop": 1, "between_forms": ["E", "G"], "atoms_that_move_A": [["Si", 2.3], ["W", 1.28]], "W_at_the_top": {"height_A": 0.41, "neighbours_A": {"Mo": [2.49, 2.54, 2.64, 2.74], "Si": [2.49, 2.54, 2.67, 2.69]}, "next_atom_beyond_those_A": 3.09, "Voronoi_volume_A3": 14.7, "Bader_charge_e": 0.19}, "top_over_its_two_ends_eV": {"r²SCAN": [1.18, 0.49]}, "top_over_the_lowest_form_eV": {"r²SCAN": 3.09}}, {"hop": 2, "between_forms": ["F", "one that isn't listed"], "atoms_that_move_A": [["Si", 2.39]], "Si_at_the_top": {"height_A": 0.77, "neighbours_A": {"Si": [2.3], "W": [2.4], "Mo": [2.5, 2.51]}, "next_atom_beyond_those_A": 3.01, "Voronoi_volume_A3": 17.7, "Bader_charge_e": -0.17}, "top_over_the_lowest_form_eV": {"r²SCAN": 3.16}}, {"hop": 3, "between_forms": ["D", "F"], "atoms_that_move_A": [["W", 2.72], ["Mo", 2.68]], "W_at_the_top": {"height_A": 1.23, "neighbours_A": {"Si": [2.45, 2.53, 2.66, 2.7, 2.7, 2.76, 2.78], "Mo": [2.57, 2.88, 2.99]}, "next_atom_beyond_those_A": 3.46, "Voronoi_volume_A3": 16.3, "Bader_charge_e": 0.24}, "top_over_its_two_ends_eV": {"r²SCAN": [2.79, 0.73]}, "top_over_the_lowest_form_eV": {"r²SCAN": 3.29}}], "lowest_route_along_[1-20]": {"hops_in_a_repeat": 16, "repeat_A": {"[1-20]": 7.16, "[21-5]": 0.0}, "highest_hop": 1, "migration_barrier_eV": {"r²SCAN": 3.09, "PBEsol": 3.05, "RPBE": 2.77}}, "lowest_route_along_[21-5]": {"hops_in_a_repeat": 9, "repeat_A": {"[1-20]": 2.15, "[21-5]": 3.97}, "highest_hop": 3, "migration_barrier_eV": {"r²SCAN": 3.29, "PBEsol": 3.23, "RPBE": 2.97}}}], "result": {"in the perfect crystal": {"migration_barrier_eV": {"r²SCAN": 1.11, "PBEsol": 1.12, "RPBE": 1.04}}, "along [1-20]": {"migration_barrier_eV": {"r²SCAN": 3.09, "PBEsol": 3.05, "RPBE": 2.77}}, "along [21-5]": {"migration_barrier_eV": {"r²SCAN": 3.29, "PBEsol": 3.23, "RPBE": 2.97}}, "segregation_energy_eV_negative_if_bound": {"r²SCAN": -2.48, "PBEsol": -2.45, "RPBE": -2.2}, "easiest_direction_less_the_perfect_crystal_eV": {"r²SCAN": 1.98, "PBEsol": 1.93, "RPBE": 1.74}, "agreement": "The methods agree on the sign. In r²SCAN, PBEsol and RPBE the migration barrier is higher along the boundary. They span 0.24 eV, or 12% of the largest.", "log10_rates": {"about": "The common logarithm of (kT/h) exp(−E/kT), per second, with that migration barrier as E. The prefactor is assumed, and entropies and correlation are left out, so it may be off by a few powers of ten. It's for a defect that is already there.", "at_100_C": {"easiest direction": {"r²SCAN": -28.8, "PBEsol": -28.3, "RPBE": -24.5, "spread": 4.3}, "perfect crystal": {"r²SCAN": -2.1, "PBEsol": -2.2, "RPBE": -1.2, "spread": 1.0}}, "at_400_C": {"easiest direction": {"r²SCAN": -10.0, "PBEsol": -9.7, "RPBE": -7.6, "spread": 2.4}, "perfect crystal": {"r²SCAN": 4.8, "PBEsol": 4.8, "RPBE": 5.4, "spread": 0.6}}}}, "structures": {"of": "W in place of Si, with one Si vacancy, at the boundary, relaxed in r²SCAN", "cell_A": [[9.3072, 3.9741, 0.0], [-2.8638, 7.9482, 0.0], [0.0, 0.0, 25.7905]], "boundary_at_z_A": 12.9, "symbols": "Mo Mo Mo Mo Mo Mo Mo Mo Mo Si Si Si Si Si Si Si Si Si Si Si Si Si Si Si Si Si Si Mo Mo Mo Mo Mo Mo Mo Mo Mo Mo Mo Mo Mo Mo Mo Mo Mo Mo Mo Mo Mo Mo Mo Mo Mo Mo Mo Mo Mo Mo Mo Mo Mo Mo Mo Mo Mo Mo Mo Mo Mo Mo Mo Mo Mo Si Si Si Si Si Si Si Si Si Si Si Si Si Si Si Si Si Si Si Si Si Si Si Si Si Si Si Si Si Si Si Si Si Si Si Si Si Si Si Si Si Si Si Si Si Si Si Si Si Si Si Si Si Si Si Si Si Si Si Si Si Si Si Si Si Si Si Si Si Si Si Si Si Si Si Si Si Si Si Si Si Si Si Si Si Si Si Si W", "lowest_form_A": [[2.23, -1.09, 0.0], [6.46, -0.9, 1.56], [6.46, -0.9, 24.23], [4.38, 2.89, 0.0], [8.61, 3.08, 1.56], [8.61, 3.08, 24.23], [6.52, 6.86, 0.0], [10.75, 7.05, 1.56], [10.75, 7.05, 24.23], [2.42, 1.41, 0.0], [4.62, 0.12, 0.0], [4.27, -2.28, 1.23], [1.44, 0.48, 1.99], [1.44, 0.48, 23.8], [4.27, -2.28, 24.56], [4.56, 5.38, 0.0], [6.77, 4.1, 0.0], [6.42, 1.69, 1.23], [3.59, 4.45, 1.99], [3.59, 4.45, 23.8], [6.42, 1.69, 24.56], [6.71, 9.36, 0.0], [8.92, 8.07, 0.0], [8.56, 5.66, 1.23], [5.74, 8.43, 1.99], [5.74, 8.43, 23.8], [8.56, 5.66, 24.56], [3.57, -0.65, 2.95], [0.72, -0.4, 4.33], [5.02, -0.13, 5.76], [2.15, 0.13, 7.15], [6.46, 0.39, 8.58], [3.59, 0.64, 9.96], [0.67, 0.86, 11.36], [4.95, 1.12, 12.9], [0.66, 0.86, 14.43], [3.58, 0.64, 15.83], [6.45, 0.39, 17.21], [2.14, 0.13, 18.64], [5.01, -0.13, 20.03], [0.72, -0.4, 21.46], [3.57, -0.65, 22.84], [5.72, 3.32, 2.95], [2.87, 3.58, 4.34], [7.17, 3.84, 5.76], [4.3, 4.1, 7.16], [8.6, 4.36, 8.57], [5.74, 4.62, 9.96], [2.85, 4.88, 11.37], [7.06, 5.04, 12.9], [2.85, 4.89, 14.43], [5.74, 4.62, 15.82], [8.59, 4.36, 17.22], [4.3, 4.1, 18.62], [7.16, 3.84, 20.03], [2.87, 3.58, 21.45], [5.72, 3.32, 22.84], [7.87, 7.3, 2.95], [5.02, 7.55, 4.34], [9.32, 7.82, 5.76], [6.45, 8.07, 7.15], [10.75, 8.34, 8.58], [7.91, 8.58, 9.96], [5.03, 8.83, 11.34], [9.25, 9.04, 12.9], [5.02, 8.83, 14.46], [7.9, 8.58, 15.83], [10.74, 8.34, 17.21], [6.45, 8.07, 18.64], [9.31, 7.82, 20.03], [5.01, 7.55, 21.45], [7.87, 7.29, 22.84], [3.61, 1.92, 2.46], [5.71, 0.74, 3.44], [5.74, -1.79, 3.86], [2.86, 1.02, 4.85], [2.88, -1.52, 5.27], [5.02, -2.7, 6.24], [2.16, 2.71, 6.71], [4.29, 1.53, 7.68], [4.3, -1.0, 8.12], [1.45, 1.78, 9.09], [1.47, -0.74, 9.5], [3.56, -1.92, 10.46], [5.72, -0.46, 10.91], [4.74, -1.36, 12.89], [2.59, -0.07, 12.9], [3.56, 3.2, 16.19], [5.72, -0.46, 14.88], [3.56, -1.92, 15.33], [1.46, -0.74, 16.29], [1.45, 1.78, 16.7], [4.29, -1.0, 17.67], [4.29, 1.53, 18.11], [2.15, 2.71, 19.08], [5.01, -2.7, 19.55], [2.88, -1.52, 20.52], [2.86, 1.02, 20.94], [5.74, -1.79, 21.93], [5.71, 0.74, 22.36], [3.61, 1.92, 23.33], [5.76, 5.89, 2.46], [7.86, 4.71, 3.43], [7.89, 2.18, 3.86], [5.01, 4.99, 4.85], [5.02, 2.45, 5.27], [7.16, 1.27, 6.23], [4.3, 6.68, 6.7], [6.44, 5.49, 7.65], [6.45, 2.95, 8.1], [3.59, 5.75, 9.05], [3.57, 3.2, 9.61], [5.66, 2.06, 10.51], [7.88, 3.48, 10.9], [5.04, 6.26, 11.66], [6.94, 2.55, 12.89], [4.75, 3.82, 12.93], [5.03, 6.26, 14.13], [7.88, 3.48, 14.89], [5.65, 2.06, 15.28], [3.58, 5.75, 16.74], [6.44, 2.95, 17.69], [6.44, 5.49, 18.14], [4.3, 6.68, 19.09], [7.16, 1.27, 19.56], [5.02, 2.45, 20.52], [5.0, 4.99, 20.94], [7.88, 2.18, 21.94], [7.85, 4.71, 22.36], [5.76, 5.89, 23.33], [7.91, 9.87, 2.45], [10.0, 8.69, 3.43], [10.04, 6.16, 3.86], [7.16, 8.96, 4.84], [7.17, 6.42, 5.26], [9.31, 5.24, 6.23], [6.45, 10.65, 6.7], [8.6, 9.47, 7.66], [8.62, 6.92, 8.09], [5.74, 9.73, 9.06], [5.77, 7.2, 9.48], [7.86, 6.02, 10.45], [10.13, 7.41, 10.91], [7.21, 10.23, 11.66], [8.99, 6.56, 12.9], [6.83, 7.82, 12.9], [7.21, 10.23, 14.13], [10.13, 7.41, 14.88], [7.85, 6.02, 15.34], [5.77, 7.2, 16.31], [5.74, 9.73, 16.73], [8.61, 6.92, 17.7], [8.6, 9.47, 18.13], [6.45, 10.65, 19.1], [9.31, 5.24, 19.56], [7.17, 6.42, 20.53], [7.16, 8.96, 20.95], [10.04, 6.16, 21.94], [10.0, 8.69, 22.36], [7.91, 9.87, 23.34], [2.52, 2.52, 12.89]], "top_of_the_easiest_route_A": [[2.23, -1.09, 0.0], [6.46, -0.9, 1.56], [6.46, -0.9, 24.23], [4.38, 2.89, 0.0], [8.61, 3.08, 1.56], [8.61, 3.08, 24.23], [6.52, 6.86, 0.0], [10.75, 7.05, 1.56], [10.75, 7.05, 24.23], [2.42, 1.41, 0.0], [4.62, 0.12, 0.0], [4.27, -2.28, 1.23], [1.44, 0.48, 1.99], [1.44, 0.48, 23.8], [4.27, -2.28, 24.56], [4.56, 5.38, 0.0], [6.77, 4.1, 0.0], [6.42, 1.69, 1.23], [3.59, 4.45, 1.99], [3.59, 4.45, 23.8], [6.42, 1.69, 24.56], [6.71, 9.36, 0.0], [8.92, 8.07, 0.0], [8.56, 5.66, 1.23], [5.74, 8.43, 1.99], [5.74, 8.43, 23.8], [8.56, 5.66, 24.56], [3.58, -0.66, 2.94], [0.74, -0.4, 4.32], [5.04, -0.14, 5.74], [2.18, 0.11, 7.13], [6.52, 0.35, 8.48], [3.56, 0.59, 9.94], [0.71, 0.87, 11.33], [4.82, 1.18, 13.09], [0.66, 0.89, 14.46], [3.54, 0.66, 15.88], [6.41, 0.4, 17.24], [2.11, 0.13, 18.66], [4.99, -0.12, 20.05], [0.7, -0.39, 21.46], [3.56, -0.65, 22.85], [5.73, 3.32, 2.94], [2.89, 3.57, 4.32], [7.18, 3.84, 5.75], [4.32, 4.09, 7.13], [8.63, 4.36, 8.56], [5.75, 4.68, 9.97], [2.92, 4.69, 11.28], [7.06, 5.08, 12.92], [2.8, 4.89, 14.43], [5.69, 4.64, 15.84], [8.55, 4.37, 17.23], [4.26, 4.11, 18.65], [7.14, 3.85, 20.04], [2.85, 3.58, 21.46], [5.71, 3.32, 22.85], [7.88, 7.29, 2.94], [5.03, 7.55, 4.32], [9.34, 7.81, 5.74], [6.49, 8.07, 7.14], [10.79, 8.31, 8.55], [7.94, 8.59, 9.94], [5.18, 8.85, 11.41], [9.24, 9.04, 12.92], [4.97, 8.87, 14.48], [7.85, 8.6, 15.83], [10.7, 8.35, 17.23], [6.42, 8.09, 18.65], [9.29, 7.82, 20.04], [5.0, 7.56, 21.46], [7.86, 7.3, 22.85], [3.62, 1.92, 2.44], [5.72, 0.74, 3.43], [5.75, -1.79, 3.85], [2.88, 1.01, 4.83], [2.9, -1.53, 5.25], [5.04, -2.72, 6.22], [2.19, 2.69, 6.68], [4.35, 1.5, 7.66], [4.35, -1.03, 8.07], [1.46, 1.77, 9.04], [1.5, -0.76, 9.45], [3.61, -1.98, 10.4], [2.94, 2.22, 11.65], [2.48, -0.13, 12.95], [2.8, 2.3, 14.16], [5.65, -0.46, 14.9], [3.53, -1.9, 15.3], [1.42, -0.74, 16.32], [1.38, 1.8, 16.75], [4.26, -1.01, 17.72], [4.26, 1.53, 18.16], [2.12, 2.72, 19.11], [4.99, -2.7, 19.58], [2.85, -1.52, 20.54], [2.84, 1.02, 20.96], [5.72, -1.79, 21.94], [5.69, 0.74, 22.37], [3.61, 1.92, 23.34], [5.77, 5.89, 2.45], [7.86, 4.71, 3.44], [7.9, 2.18, 3.85], [5.03, 4.98, 4.83], [5.05, 2.44, 5.26], [7.19, 1.27, 6.21], [4.33, 6.67, 6.69], [6.46, 5.49, 7.65], [6.45, 2.94, 8.18], [3.6, 5.75, 9.03], [3.73, 3.14, 9.45], [5.8, 0.29, 10.81], [7.86, 3.47, 10.86], [4.95, 6.3, 11.69], [6.84, 2.57, 12.78], [4.72, 3.82, 12.93], [4.99, 6.29, 14.11], [7.8, 3.5, 14.84], [5.67, 2.07, 15.37], [3.56, 3.25, 16.32], [3.53, 5.78, 16.74], [6.42, 2.97, 17.72], [6.41, 5.51, 18.15], [4.27, 6.69, 19.11], [7.14, 1.27, 19.58], [5.0, 2.46, 20.54], [4.99, 5.0, 20.96], [7.87, 2.19, 21.94], [7.84, 4.72, 22.37], [5.76, 5.9, 23.34], [7.92, 9.86, 2.45], [10.01, 8.68, 3.43], [10.05, 6.15, 3.85], [7.17, 8.96, 4.83], [7.19, 6.42, 5.26], [9.34, 5.23, 6.22], [6.47, 10.65, 6.69], [8.62, 9.46, 7.63], [8.63, 6.92, 8.07], [5.74, 9.73, 9.05], [5.79, 7.19, 9.5], [7.86, 6.01, 10.45], [10.05, 7.41, 10.87], [7.27, 10.25, 11.64], [9.03, 6.54, 12.86], [6.84, 7.77, 13.0], [7.13, 10.23, 14.12], [9.97, 7.48, 14.9], [7.8, 6.03, 15.33], [5.71, 7.22, 16.32], [5.68, 9.75, 16.74], [8.56, 6.94, 17.72], [8.56, 9.48, 18.15], [6.42, 10.66, 19.11], [9.28, 5.25, 19.57], [7.15, 6.43, 20.54], [7.14, 8.97, 20.96], [10.02, 6.16, 21.94], [9.99, 8.69, 22.37], [7.9, 9.87, 23.34], [4.86, -1.29, 12.49]]}, "notes_on_the_results": {"doubts": ["For W in place of Si, with one Si vacancy, at the boundary: its route along [21-5] passes a form with an atom on another element's site, and such routes weren't sought systematically."]}, "run_times": ["search for forms and paths on the learned potential PET-MAD, 3 runs (161 atoms): 53 to 1,701 s each on 16 vCPUs (AMD EPYC 9755, Intel Xeon).", "r²SCAN relaxations of forms, paths and saddles in the DFT code, 15 runs (161 atoms): 11 to 154 s each on one H100.", "force constants on the learned potential PET-MAD, from which DFT's optimiser starts, 10 runs (161 atoms): 53 to 429 s each on 8 vCPUs (AMD EPYC, AMD EPYC 9755, Intel Xeon).", "search for forms and paths on the learned potential PET-MAD, 17 runs (80 to 161 atoms): 2 to 619 s each on 8 vCPUs (AMD EPYC, AMD EPYC 9755, Intel Xeon).", "r²SCAN single point, with a search for lower electronic states, in the DFT code, 12 runs (161 to 432 atoms): 31 to 97 s each on one H100.", "PBEsol stresses of the perfect crystal, for its lattice, in the DFT code (3 atoms): 20 s on 16 vCPUs (AMD EPYC).", "PBEsol single point, with a search for lower electronic states, in the DFT code, 6 runs (161 to 432 atoms): 19 to 28 s each on one H100.", "RPBE stresses of the perfect crystal, for its lattice, in the DFT code (3 atoms): 19 s on 16 vCPUs (AMD EPYC).", "RPBE single point, with a search for lower electronic states, in the DFT code, 6 runs (161 to 432 atoms): 18 to 32 s each on one H100.", "r²SCAN single point, with a search for lower electronic states, in the DFT code (162 atoms): 27 s on one H200.", "r²SCAN relaxations of forms, paths and saddles in the DFT code, 3 runs (80 atoms): 212 to 343 s each on 8 vCPUs (AMD EPYC 9755).", "r²SCAN single point, with a search for lower electronic states, in the DFT code, 6 runs (80 to 81 atoms): 231 to 502 s each on 8 vCPUs (AMD EPYC, AMD EPYC 9755).", "PBEsol single point, with a search for lower electronic states, in the DFT code, 4 runs (80 to 81 atoms): 131 to 155 s each on 8 vCPUs (AMD EPYC, AMD EPYC 9755).", "RPBE single point, with a search for lower electronic states, in the DFT code, 4 runs (80 to 81 atoms): 117 to 162 s each on 8 vCPUs (AMD EPYC, AMD EPYC 9755).", "r²SCAN relaxation (80 atoms): 76 s on 8 vCPUs (AMD EPYC 9755).", "rev-vdW-DF2 stresses of the perfect crystal, for its lattice, in the DFT code (3 atoms): 36 s on 16 vCPUs (Intel Xeon).", "rev-vdW-DF2 single point, with a search for lower electronic states, in the DFT code, 2 runs (80 to 81 atoms): 152 to 227 s each on 8 vCPUs (AMD EPYC 9755, Intel Xeon).", "r²SCAN relaxation (431 atoms): 24 s on one H100.", "rev-vdW-DF2 single point, with a search for lower electronic states, in the DFT code, 2 runs (431 to 432 atoms): 22 to 33 s each on one H100."]}